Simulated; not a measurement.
{"formula": "KCo(CO3)(PO4)", "space_group": "P-1", "property": "relaxed structure and formation energy", "method": {"name": "r²SCAN+U (U = 2.3 eV on Co)", "program": "dft", "known_error": "On oxides and halides with a U in our tests, it missed measured formation enthalpies by 0.03 eV per atom and volumes by 1% on average. Its competing phases and elements may have used any of our builds. Put on one zero, their energies agreed within 0.13 meV per atom in nine of ten, but about one magnetic run in fifty ended in another state."}, "notes": ["The hull is built from a list of measured and predicted phases of these elements, in the same method. Most of those were relaxed by a learned potential and then loosely by DFT, which in a few left the potential's cell as it was.", "The energies of the metals with a U, and of O₂, F₂ and Cl₂, each have a shift that is fitted to measured formation enthalpies.", "A label such as O1 counts that element's sites, in the structure's order.", "The formation energy is relative to bcc K, Co's fitted energy, graphite, black P (measured enthalpies usually start from red P or else from white P, which lies higher) and O₂'s fitted energy.", "In our tests on oxides, the gap in r²SCAN with a U missed measured ones by 0.5 eV on average, and was about as often too wide as too narrow.", "r²SCAN+U can choose the wrong magnetic order, or give one to a crystal that really has none.", "With a U, an order of the d orbitals can distort a crystal far more than it really does."], "caution": "Some of these results are doubtful; see the notes after them.", "structure": {"cell": {"a": 4.833, "b": 5.934, "c": 9.511, "alpha": 86.27, "beta": 80.69, "gamma": 86.59}, "sites": [["K", "2i", 0.1108, 0.2762, 0.3238], ["Co", "2i", 0.2695, 0.256, 0.8464], ["C", "2i", 0.4651, 0.2388, 0.6073], ["P", "2i", 0.3057, 0.7425, 0.9398], ["O", "2i", 0.1051, 0.6754, 0.0743], ["O", "2i", 0.1986, 0.2835, 0.654], ["O", "2i", 0.1996, 0.9498, 0.8537], ["O", "2i", 0.3362, 0.5605, 0.8258], ["O", "2i", 0.3997, 0.226, 0.0261], ["O", "2i", 0.4027, 0.805, 0.2824], ["O", "2i", 0.4245, 0.7617, 0.5177]], "relaxed_in": "r²SCAN+U (U = 2.3 eV on Co)", "before_relaxation": {"source": "a calculated one from the Materials Project", "space_group": "P2_1", "cell": {"a": 5.281, "b": 6.084, "c": 9.925, "beta": 91.72}, "sites": [["K", "2a", 0.2446, 0, 0.2623], ["Co", "2a", 0.2257, 0.132, 0.8496], ["C", "2a", 0.2802, 0.1537, 0.614], ["P", "2a", 0.2789, 0.6371, 0.9435], ["O", "2a", 0.0608, 0.144, 0.6738], ["O", "2a", 0.1077, 0.6407, 0.0643], ["O", "2a", 0.224, 0.8276, 0.8398], ["O", "2a", 0.2308, 0.4421, 0.8425], ["O", "2a", 0.3122, 0.181, 0.4933], ["O", "2a", 0.437, 0.1377, 0.0135], ["O", "2a", 0.4636, 0.1346, 0.708]]}}, "values": {"formation_energy_eV_per_atom": -1.796, "energy_above_hull_meV_per_atom": 55, "band_gap_eV": 1.29, "gap_is_direct": false, "least_direct_gap_eV": 1.47, "density_g_per_cm3": 3.13, "volume_Å3_per_atom": 12.19, "magnetic_order": "ferromagnetic", "kind_of_order_is_decided_in_this_method": false, "net_moment_μB_per_formula_unit": 1.0, "dimensions_of_bonding": 3, "is_polar": false, "nearest_neighbours_Å": {"C–O": 1.22, "P–O": 1.52, "Co–O": 1.85, "K–O": 2.79}, "neighbours": {"K": "10 O at 2.79 to 3.24 Å [1 more O at 3.49 Å]", "Co": "6 O at 1.85 to 1.91 Å [CoO₆ octahedron, angles 69 to 103°]", "C": "3 O (1 at 1.22, 1 at 1.31 and 1 at 1.32 Å)", "P": "4 O (1 at 1.52, 2 at 1.54 and 1 at 1.56 Å)", "O1 and O5": "1 P at 1.52 to 1.54 Å, 1 Co at 1.88 to 1.91 Å (P–O–Co 129 to 137°) and 1 K at 2.97 to 3.24 Å", "O2": "1 C at 1.31 Å, 1 Co at 1.91 Å (C–O–Co 90°) and 2 K at 2.93 and 3.24 Å", "O3": "1 P at 1.54 Å, 1 Co at 1.86 Å (P–O–Co 133°) and 1 K at 2.87 Å", "O4": "1 P at 1.56 Å, 1 Co at 1.85 Å (P–O–Co 130°) and 2 K at 2.86 and 3.00 Å", "O6": "1 C at 1.32 Å, 1 Co at 1.87 Å (C–O–Co 92°) and 1 K at 3.07 Å", "O7": "1 C at 1.22 Å and 2 K at 2.79 and 2.89 Å"}, "shortest_distances_of_other_pairs_Å": {"K–C": 3.41, "K–P": 3.46, "K–Co": 3.67}, "lowest_mixture_of_other_formulas": [{"formula": "K2CoP2O7", "space_group": "P4_2/mnm", "share_of_atoms": 0.545, "formation_energy_eV_per_atom": -2.393, "structure_is_from": "OQMD"}, {"formula": "CoCO3", "space_group": "R-3c", "share_of_atoms": 0.227, "formation_energy_eV_per_atom": -1.523, "structure_is_from": "the Materials Project"}, {"formula": "CO2", "space_group": "Pa-3", "share_of_atoms": 0.136, "formation_energy_eV_per_atom": -1.463, "structure_is_from": "the Materials Project"}, {"formula": "O2", "share_of_atoms": 0.091}], "energy_above_that_mixture_meV_per_atom": 55}, "notes_on_the_results": {"notes": ["DFT reaches this structure both by itself and after a learned potential has taken the relaxation's first steps. No distortion of lower symmetry was looked for, except any that an order of spins or orbitals brings, so the crystal may be unstable against one.", "The crystal's relaxation began in space group P2_1 with 22 atoms in the primitive cell, and didn't keep that symmetry.", "Through its 6 O, Co shares an edge with 1 C, and corners with 4 P. Through its 3 O, C shares an edge with 1 Co. Through its 4 O, P shares corners with 4 Co. That count leaves out K.", "No other structure of this formula was found to lie lower.", "The magnetic order is undecided, since the lowest states are too close to rank with confidence.", "The gap depends on the order: in r²SCAN+U and on the same k-points, another state, with opposed spins and no net moment, has a gap that is 0.36 eV wider.", "Occupations of the d shells' natural orbitals, out of 1 for each spin, with U = 2.3 eV on Co: Co, majority 1.00 × 3, 0.61, 0.52 and minority 1.00 × 2, 0.40, 0.34, 0.17.", "The electrons with a U may settle in several states, and this is the lowest that a search found in this cell. The orbitals with a U have less symmetry than the starting structure, and the atoms were free to follow.", "The band gap runs from the top of the valence bands at a point near k = (0.25, 0.28, −0.22) in the minority spin to the bottom of the conduction bands at the zone-boundary point k = (0.5, 0, 0.5) in the other. The least direct gap within one spin lies at the zone-boundary point k = (0.5, 0, 0). Here k is in the reciprocal axes of the conventional cell."]}, "run_times": {"relaxation_and_ground_state": ["The learned potential PET-OMat, first guess at the structure, which DFT may not use (22 atoms): 15 s on 4 vCPUs (AMD EPYC).", "r²SCAN+U single point, 20 runs (22 atoms): from 14 s (24 k-points, light settings) to 86 s (36 k-points, spin-polarised) on 4 vCPUs (Intel Xeon), summing to 13 min.", "r²SCAN+U single point, 55 runs (spin-polarised): from 8 s (44 atoms, 12 k-points, light settings) to 2.1 min (44 atoms, 72 k-points) on 16 vCPUs, summing to 22 min.", "r²SCAN+U search for the lowest filling of the orbitals, 4 runs (22 atoms, spin-polarised, light settings): from 2.7 min to 9.9 min (both of those: 12 k-points) on 4 vCPUs (Intel Xeon), summing to 27 min.", "r²SCAN+U search for the lowest filling of the orbitals (44 atoms, 6 k-points, spin-polarised, light settings): 40 s on 16 vCPUs (Intel Xeon).", "r²SCAN+U relaxation, 13 runs (spin-polarised): from 19 s (22 atoms, 36 k-points, 5 steps) to 3.1 min (44 atoms, 72 k-points, 2 steps) on 16 vCPUs (Intel Xeon), summing to 21 min.", "r²SCAN+U single point with band energies, 3 runs (22 atoms, 160 k-points, spin-polarised): from 34 s (bands at 62 k-points) to 80 s (bands at 15 k-points) on 16 vCPUs (Intel Xeon), summing to 2.6 min.", "Together these used 15 vCPU-hours."]}}